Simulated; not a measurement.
{"formula": "CaGa2As2", "space_group": "R-3m", "property": "surface energy and band edges", "of": {"face": "(0 1 -1 2)", "termination": "half a plane of Ca, with Ga at 0.32 Å beneath it as cut"}, "method": {"name": "r²SCAN on a slab, with HSE06 for the band edges that are marked so", "program": "dft", "known_error": "In our tests on ten faces, ionisation energies were on average 0.4 eV off in HSE06 and 0.8 in r²SCAN, and up to 1.1 and 1.7 too low (MgO), and seven faces' affinities 0.3 and 0.4 eV off on average, and up to 0.9 and 1.2; the surface energy is untested."}, "notes": ["The cut leaves half of one plane on each side, and a face that ends in a whole plane can have very different values.", "The cut breaks 8.7 Ca–As (3.00 Å), 5.8 Ga–As (2.52 Å) and 2.9 Ga–Ga (2.43 Å) bonds per nm², for the two new faces together.", "The slab is bare and stoichiometric. A learned potential (PET-OMat) chose its cut and starting positions, from which r²SCAN relaxed it, with its middle held. A reconstruction may have been missed."], "caution": "Some of these results are doubtful; see the notes after them.", "structure": {"cell": {"a": 3.987, "c": 24.966}, "sites": [["Ca", "3a", 0, 0, 0], ["Ga", "6c", 0, 0, 0.4513], ["As", "6c", 0, 0, 0.2564]], "relaxed_in": "r²SCAN", "starting_structure": "a calculated one from the Materials Project", "slab": {"atoms": 70, "thickness_A": 23.3, "surface_cell": {"a": 7.97, "b": 8.63, "gamma": 90.0}}}, "values": {"surface_energy_J_per_m2": 0.95, "ionisation_energy_eV": 2.37, "electron_affinity_eV": 2.19, "ionisation_energy_hse06_eV": 2.43, "electron_affinity_hse06_eV": 2.03, "gap_at_face_eV": 0.18, "tensile_surface_stress_averaged_over_directions_N_per_m": 1.1, "outer_atoms_move_out_from_slab_middle_A": {"Ca": -0.42}}, "ground_state": {"method": "r²SCAN", "program": "dft", "energy_above_hull_meV_per_atom": 0, "magnetic_order": "none"}, "notes_on_the_results": {"notes": ["Relaxing forms new Ga–As bonds of 2.49 Å in place of severed ones.", "It moves Ga atoms by up to 1.3 Å, so the values are of a face that has rearranged, and may no longer end as it was cut.", "Another cut of this face, which the learned potential puts about as low or lower, wasn't calculated to the end or failed a check.", "The remaining notes are on the crystal's structure and ground state.", "In r²SCAN, a gap as narrow as this crystal's is often half the real one, or less."]}, "run_times": {"this_property": ["The learned potential PET-OMat, first guess at the structure, which DFT may not use (5 atoms): 7 s on 4 vCPUs (Intel Xeon).", "The learned potential PET-OMat, screening and relaxations of candidate slabs, 3 runs (at most 128 atoms): from 38 s (1 face) to 2.4 min (12 faces) on 16 vCPUs, summing to 3.8 min.", "r²SCAN relaxation in a fixed cell (25 atoms, 18 k-points, cell with vacuum, 5 steps): 5.2 min on 4 vCPUs (AMD EPYC 7571).", "r²SCAN relaxation in a fixed cell, 7 runs (cell with vacuum): from 28 s (35 atoms, 18 k-points, 5 steps) to 2.4 min (70 atoms, 9 k-points, 6 steps) on 16 vCPUs, summing to 8.5 min.", "r²SCAN single point, 7 runs: from 20 s (5 atoms, 352 k-points) to 65 s (25 atoms, 24 k-points, cell with vacuum) on 4 vCPUs, summing to 4.2 min.", "r²SCAN single point, 12 runs (cell with vacuum): from 16 s (35 atoms, 24 k-points) to 1.9 min (35 atoms, 98 k-points) on 16 vCPUs (AMD EPYC), summing to 11 min.", "r²SCAN single point with band energies, 4 runs (cell with vacuum): from 43 s (35 atoms, 24 k-points, bands at 21 k-points) to 4.4 min (70 atoms, 16 k-points, bands at 20 k-points) on 16 vCPUs, summing to 11 min.", "r²SCAN single point with band energies, 2 runs (5 atoms, bands at 1 k-point): 6 s (200 k-points) and 7 s (196 k-points) on 4 vCPUs (AMD EPYC).", "HSE06 single point with band energies, 2 runs (5 atoms, 196 k-points, bands at 3 k-points): 15 to 46 s each on 16 vCPUs.", "HSE06 single point (25 atoms, 10 k-points, cell with vacuum): 8.8 min on 16 vCPUs (AMD EPYC).", "HSE06 single point, 3 runs (50 atoms, 6 k-points, cell with vacuum): 39 to 48 min each on 32 vCPUs (AMD EPYC), summing to 2.2 h.", "Together these used 82 vCPU-hours.", "These runs were for 5 cuts of its faces together."]}}